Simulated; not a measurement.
{"material": "amorphous Hf₈₁Ba₁₉ oxide", "nominal_atomic_percent": {"Ba": 6.76, "Hf": 28.83, "O": 64.41}, "how_its_cells_were_made": "The learned potential PET-MAD-S 1.6 cooled 6 melts of about 101 atoms (starting temperature 4100 to 4500 K) at 90 to 99 K/ps, with its pressure corrected to DFT's, to 45% of their starting temperature, and then to 300 K in a few ps. VASP, in r²SCAN+rVV10 without spin, then relaxed each glass's atoms and volume at 0 K. Springs kept the hot anions from pairing. So fast a quench leaves more disorder than a real glass has, and the composition may really crystallise or unmix.", "cell": "Number 1 of 6. One cell's values scatter about the glass's.", "atoms_in_the_cell": {"Ba": 7, "Hf": 29, "O": 65}, "structure": {"method": "A learned potential's quench, last relaxed in r²SCAN+rVV10 by our DFT code.", "cubic_cell_side_angstrom": 11.199, "positions_angstrom": {"Ba": [[4.4, 1.74, 8.23], [7.91, 7.14, 10.95], [1.85, 6.13, 7.25], [8.52, 2.14, 2.71], [3.16, 9.22, 9.91], [4.19, 6.45, 3.83], [10.53, 11.1, 4.63]], "Hf": [[0.83, 11.06, 8.11], [10.48, 4.43, 0.52], [7.93, 5.76, 3.79], [6.93, 8.43, 5.43], [7.21, 0.76, 5.86], [1.74, 2.45, 5.78], [10.1, 8.6, 7.59], [9.39, 8.21, 2.7], [6.18, 10.42, 3.0], [6.56, 9.58, 8.48], [0.29, 4.93, 3.58], [6.25, 4.49, 6.31], [7.26, 3.31, 10.07], [3.49, 10.18, 5.76], [1.17, 2.8, 9.4], [2.81, 10.42, 2.5], [2.71, 2.97, 1.81], [9.7, 4.93, 8.52], [0.81, 8.06, 1.25], [2.15, 5.45, 11.17], [8.79, 10.42, 0.49], [5.62, 4.23, 1.25], [5.1, 5.85, 8.97], [4.68, 2.26, 4.37], [9.1, 0.91, 8.8], [9.49, 3.73, 5.77], [0.45, 0.55, 0.41], [1.21, 8.13, 4.38], [5.81, 0.64, 0.03]], "O": [[0.2, 6.25, 0.37], [2.51, 3.23, 10.89], [2.45, 8.41, 2.68], [10.2, 11.11, 10.27], [7.84, 9.64, 10.03], [2.21, 3.13, 7.64], [5.97, 2.31, 6.22], [7.37, 3.31, 0.92], [4.3, 10.88, 3.87], [7.66, 10.3, 4.69], [4.64, 10.62, 1.35], [8.71, 2.9, 8.68], [5.35, 2.45, 10.66], [9.8, 6.89, 8.61], [5.27, 10.79, 9.62], [11.07, 8.33, 5.91], [1.69, 0.71, 9.83], [6.37, 1.13, 3.94], [7.19, 0.28, 1.45], [5.73, 8.63, 3.82], [1.52, 9.97, 0.76], [2.61, 2.94, 3.88], [1.19, 4.37, 1.76], [4.74, 5.72, 7.05], [3.66, 4.91, 1.33], [0.61, 9.08, 8.57], [11.09, 2.51, 0.03], [3.48, 1.34, 5.75], [5.51, 9.8, 6.53], [8.9, 4.73, 10.45], [8.53, 7.74, 4.42], [9.9, 4.18, 2.35], [0.9, 0.81, 6.29], [4.69, 2.58, 2.23], [6.6, 6.37, 5.29], [0.11, 6.91, 2.88], [9.99, 10.65, 7.51], [2.9, 8.27, 5.65], [10.09, 0.3, 1.68], [4.87, 4.13, 4.84], [11.12, 9.24, 3.1], [6.3, 5.44, 2.59], [10.97, 1.69, 8.46], [0.43, 4.64, 9.7], [2.78, 10.59, 7.58], [6.07, 5.19, 10.7], [10.04, 8.74, 0.71], [10.92, 4.31, 7.11], [8.29, 4.85, 7.05], [1.9, 10.3, 4.37], [7.37, 0.24, 7.79], [7.81, 9.22, 1.96], [1.97, 1.06, 1.83], [5.68, 7.8, 9.1], [8.73, 6.49, 2.05], [0.06, 3.13, 4.71], [6.1, 4.04, 8.43], [7.95, 8.65, 7.24], [7.68, 3.94, 4.68], [9.83, 5.37, 4.65], [1.62, 6.01, 4.69], [3.21, 5.79, 9.46], [2.46, 7.37, 0.29], [7.68, 1.2, 10.34], [8.89, 1.72, 5.7]]}}, "density": {"method": "The volume that VASP's r²SCAN+rVV10 gave after the learned potential's quench.", "known_error": "It was 4% from the measured density (root mean square) in 45 oxide glasses and dense films.", "g_per_cm3": 8.48}, "thermal_conductivity": {"method": "Calculated by the harmonic theory of Allen and Feldman, in r²SCAN+rVV10 without spin, by our plane-wave PAW DFT code. That relaxed the cell's atoms again at its volume, to 0.003 eV/Å, and found its force constants by perturbation theory, at 500 eV and Γ. They were interpolated to 4×4×4 wavevectors, with the long-ranged forces of the Born charges. A mode's diffusivity sums its couplings to the others by the heat flux, and we gave that sum's delta function a Gaussian's standard deviation of 1 meV, which is four spacings of the lower half of the modes. The modes have Bose–Einstein statistics, and the structure is frozen at every temperature. Anharmonicity, the long free paths of sound waves, any electrons' heat and a film's interfaces are left out.", "known_error": "It usually reads low, and it failed its check on films. For about 55 bulk oxide glasses at room temperature, it gave a median 0.8 of the measured value, and 0.65 to 1.1 for eight in ten. About a quarter of those were measured as diffusivities, which we multiplied by our own heat capacities. For 19 oxide and nitride films the median was 0.8 too, but that range was 0.5 to 1.6, and it predicted the changes between one laboratory's films no better than assuming none. In–Zn and In–Ga–Zn oxides read 0.45 to 0.75, and no oxide of Hf or Zr could be checked. Other temperatures are nearly unchecked, and the cold values can be much lower still, as Si₃N₄'s was at 100 K.", "at_300_k_w_per_m_k": 0.694, "along_x_y_and_z_at_300_k_w_per_m_k": [0.685, 0.679, 0.719], "by_temperature_w_per_m_k": {"100 K": 0.359, "150 K": 0.484, "200 K": 0.578, "250 K": 0.646, "300 K": 0.694, "400 K": 0.754, "500 K": 0.786, "600 K": 0.805}}, "dielectric_response": {"method": "Perturbation theory in r²SCAN+rVV10 by our DFT code, on a shifted 2×2×2 mesh, with the ions' part from the harmonic modes at Γ. One soft mode can dominate that part in a cell.", "known_error": "These weren't themselves checked against measurements. In 356 oxide cells both constants were a median 2% above those of a method in VASP, whose static constant erred by about 25% against measured oxides. That one was 1.6 to 1.8 times too high for five of nine films with much La or Zr, and only 0.4 to 0.6 of the four highest measured constants, those of Nb₂O₅, SrTa₂O₆, LaLuO₃ and a bismuth borate.", "electronic_dielectric_constant": 4.06, "static_dielectric_constant": 16.4, "mean_born_charges_e": {"Ba": 2.84, "Hf": 4.81, "O": -2.45}}, "run_times": ["r²SCAN+rVV10 relaxation, perturbation theory with a field and Allen–Feldman sums in our DFT code (101 atoms): 1,071 s on 16 vCPUs (AMD EPYC)."]}